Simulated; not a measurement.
{"formula": "RaCm2F8", "space_group": "C2/m", "property": "relaxed structure and formation energy", "method": {"name": "r²SCAN", "program": "dft", "known_error": "On compounds of Pa to Cm in our tests, with or without rVV10, it missed over 50 measured formation enthalpies by 0.07 to 0.08 eV per atom and 147 volumes by 2.2% on average."}, "notes": ["DFT took every step of the relaxation. No distortion of lower symmetry was looked for, except any that an order of spins or orbitals brings, so the crystal may be unstable against one.", "The values with spin–orbit coupling rest on a further run, with no atom moved and the spins started along c. All the others leave it out. With Pa to Cm we haven't tested the coupling's effect on the formation energy against measurement, and it can differ much between functionals and between programs.", "The hull is built from a list of measured and predicted phases of these elements, in the same method. Most of those were relaxed by a learned potential and then loosely by DFT, which in a few left the potential's cell as it was.", "In our tests the cohesive energies of Th to Cm missed by up to 1 eV per atom.", "The density takes Cm's mass number as 247.", "A label such as F1 counts that element's sites, in the structure's order.", "The formation energy is relative to bcc Ra, antiferromagnetic distorted double hcp Cm and F₂ molecules.", "Our list of phases has no other structure of this formula, so none was compared.", "Nearly all the compounds of Cm and Ra from which the hull is built are copies of like elements' compounds, so a missing competing phase is likelier than usual.", "Radium and curium have no stable isotopes, so this crystal is radioactive.", "Its gap is called direct or indirect in the zone of the magnetic cell, which is twice as large as the crystal's primitive cell and folds its bands.", "The gap of a halide in r²SCAN is typically 25 to 35% too narrow, by our tests.", "With spin–orbit coupling a gap in r²SCAN is usually too narrow, so it needn't be nearer the real one than the gap without.", "r²SCAN can choose the wrong magnetic order, or give one to a crystal that really has none."], "structure": {"cell": {"a": 7.254, "b": 10.93, "c": 4.417, "beta": 100.07}, "sites": [["Ra", "2a", 0, 0, 0], ["Cm", "4h", 0, 0.324, 0.5], ["F", "4g", 0, 0.2556, 0], ["F", "4i", 0.3887, 0, 0.2175], ["F", "8j", 0.1859, 0.139, 0.5597]], "relaxed_in": "r²SCAN", "before_relaxation": {"source": "a guess, made by putting other elements into another crystal's structure, with its cell estimated from like compounds, by learned potentials and a fit to DFT's volumes", "space_group": "C2/m", "cell": {"a": 7.314, "b": 11.055, "c": 4.439, "beta": 100.38}, "sites": [["Ra", "2a", 0, 0, 0], ["Cm", "4h", 0, 0.3234, 0.5], ["F", "4g", 0, 0.2518, 0], ["F", "4i", 0.3842, 0, 0.2165], ["F", "8j", 0.186, 0.1383, 0.5656]]}}, "values": {"formation_energy_eV_per_atom": -4.228, "energy_above_hull_meV_per_atom": 8, "cohesive_energy_eV_per_atom": 5.69, "band_gap_eV": 4.8, "gap_is_direct": true, "least_direct_gap_eV": 4.8, "density_g_per_cm3": 8.4, "volume_Å3_per_atom": 15.67, "magnetic_order": "antiferromagnetic", "kind_of_order_is_decided_in_this_method": true, "net_moment_μB_per_formula_unit": 0.0, "formation_energy_with_spin_orbit_eV_per_atom": -4.207, "band_gap_with_spin_orbit_eV": 3.92, "dimensions_of_bonding": 3, "is_polar": false, "nearest_neighbours_Å": {"Cm–F": 2.33, "Ra–F": 2.79}, "neighbours": {"Ra": "12 F at 2.79 to 3.01 Å [RaF₁₂ cuboctahedron]", "Cm": "8 F at 2.33 to 2.42 Å", "F1": "2 Cm at 2.33 Å (143° apart) and 1 Ra at 2.79 Å", "F2": "2 Cm at 2.36 Å (109° apart) and 1 Ra at 2.82 Å", "F3": "2 Cm at 2.37 and 2.42 Å (112° apart) and 2 Ra at 2.97 and 3.01 Å"}, "shortest_distances_of_other_pairs_Å": {"Cm–Cm": 3.85}, "lowest_mixture_of_other_formulas": [{"formula": "Ra4Cm3F17", "space_group": "P1", "share_of_atoms": 0.545, "formation_energy_eV_per_atom": -4.208, "structure_is_by_analogy": true}, {"formula": "CmF3", "space_group": "Pnma", "share_of_atoms": 0.455, "formation_energy_eV_per_atom": -4.27, "structure_is_by_analogy": true}], "energy_above_that_mixture_meV_per_atom": 8}, "notes_on_the_results": {"notes": ["Through its 12 F, Ra shares faces with 2 Ra and 4 Cm, edges with 4 Cm, and corners with 4 Cm. Through its 8 F, Cm shares faces with 2 Ra, edges with 2 Ra and 3 Cm, and corners with 2 Ra and 2 Cm.", "The relaxed crystal is itself among the listed phases, one built by analogy with a form of BaY₂F₈."]}, "run_times": {"relaxation_and_ground_state": ["r²SCAN single point, 13 runs (spin-polarised): from 26 s (11 atoms, 36 k-points, light settings) to 55 s (11 atoms, 60 k-points) on 4 vCPUs (Intel Xeon), summing to 7.5 min.", "r²SCAN single point, 7 runs (spin-polarised): from 14 s (22 atoms, 24 k-points, light settings) to 50 s (22 atoms, 120 k-points) on 16 vCPUs (Intel Xeon), summing to 3.1 min.", "r²SCAN relaxation (11 atoms, 60 k-points, spin-polarised, 6 steps): 49 s on 16 vCPUs (Intel Xeon).", "r²SCAN single point with band energies, 3 runs (22 atoms, spin-polarised): from 15 s (18 k-points, bands at 11 k-points) to 82 s (120 k-points, bands at 68 k-points) on 16 vCPUs, summing to 2.9 min.", "r²SCAN+SOC single point with band energies, 2 runs (22 atoms, 18 k-points): 3.6 min (bands at 11 k-points) and 21 min (with a search for the band edges over many further k-points) on 16 vCPUs (Intel Xeon).", "Together these used 8.8 vCPU-hours."]}}